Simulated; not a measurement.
{"formula": "AuP10", "space_group": "P-1", "property": "electric field gradients and quadrupole couplings", "method": {"name": "r²SCAN+rVV10", "program": "dft", "known_error": "These runs use's own PAW data, which differ from the ground state's."}, "notes": ["The gradients are for atoms at rest. Vzz is the tensor's principal value of largest size. A coupling is the size of eQVzz/h, for the isotope's tabulated quadrupole moment Q (Stone, IAEA, INDC(NDS)-0833, 2021). A site's number counts its element's sites in the structure's order.", "Spin–orbit coupling is left out, which can move the gradients at and beside Au. In our tests it moved some heavy elements' by next to nothing, and Bi's in Bi₂Se₃ by over half."], "caution": "Some of these results are doubtful; see the notes after them.", "values": {"sites": {"Au1": {"Vzz_1e21_V_per_m2": -7.3, "asymmetry": 0.32, "Vzz_axis": "at 68° to its shortest bond (to P)", "isotope": "197Au", "quadrupole_coupling_size_MHz": 96.5, "highest_NQR_line_MHz": 49.1}, "Au2": {"Vzz_1e21_V_per_m2": 10.0, "asymmetry": 0.64, "Vzz_axis": "at 89° to its shortest bond (to P)", "isotope": "197Au", "quadrupole_coupling_size_MHz": 133, "highest_NQR_line_MHz": 70.9}, "P1": {"Vzz_1e21_V_per_m2": -9.83, "asymmetry": 0.24}, "P2": {"Vzz_1e21_V_per_m2": -9.81, "asymmetry": 0.28}, "P3": {"Vzz_1e21_V_per_m2": -7.46, "asymmetry": 0.03}, "P4": {"Vzz_1e21_V_per_m2": -7.66, "asymmetry": 0.16}, "P5": {"Vzz_1e21_V_per_m2": -9.32, "asymmetry": 0.21}, "P6": {"Vzz_1e21_V_per_m2": -9.49, "asymmetry": 0.22}, "P7": {"Vzz_1e21_V_per_m2": -9.58, "asymmetry": 0.21}, "P8": {"Vzz_1e21_V_per_m2": -9.31, "asymmetry": 0.29}, "P9": {"Vzz_1e21_V_per_m2": -10.5, "asymmetry": 0.07}, "P10": {"Vzz_1e21_V_per_m2": -7.61, "asymmetry": 0.23}, "P11": {"Vzz_1e21_V_per_m2": -8.49, "asymmetry": 0.89}, "P12": {"Vzz_1e21_V_per_m2": -8.34, "asymmetry": 0.81}, "P13": {"Vzz_1e21_V_per_m2": -9.1, "asymmetry": 0.23}, "P14": {"Vzz_1e21_V_per_m2": -9.39, "asymmetry": 0.31}, "P15": {"Vzz_1e21_V_per_m2": -9.04, "asymmetry": 0.23}, "P16": {"Vzz_1e21_V_per_m2": -9.28, "asymmetry": 0.23}, "P17": {"Vzz_1e21_V_per_m2": -9.59, "asymmetry": 0.31}, "P18": {"Vzz_1e21_V_per_m2": -7.39, "asymmetry": 0.07}, "P19": {"Vzz_1e21_V_per_m2": -7.34, "asymmetry": 0.19}, "P20": {"Vzz_1e21_V_per_m2": -8.85, "asymmetry": 0.35}}}, "structure": {"cell": {"a": 7.367, "b": 11.62, "c": 11.958, "alpha": 67.71, "beta": 83.21, "gamma": 83.88}, "sites": [["Au", "2i", 0.2291, 0.1264, 0.464], ["Au", "2i", 0.2248, 0.8258, 0.7619], ["P", "2i", 0.0625, 0.3158, 0.9173], ["P", "2i", 0.0618, 0.5446, 0.6893], ["P", "2i", 0.0722, 0.826, 0.4589], ["P", "2i", 0.0794, 0.0985, 0.1936], ["P", "2i", 0.1699, 0.8941, 0.2609], ["P", "2i", 0.1791, 0.1242, 0.0029], ["P", "2i", 0.1741, 0.6268, 0.4992], ["P", "2i", 0.1892, 0.3532, 0.7316], ["P", "2i", 0.2276, 0.4325, 0.9754], ["P", "2i", 0.2387, 0.6039, 0.7945], ["P", "2i", 0.2538, 0.2062, 0.2442], ["P", "2i", 0.2525, 0.9002, 0.54], ["P", "2i", 0.4717, 0.9033, 0.2648], ["P", "2i", 0.4878, 0.4296, 0.2936], ["P", "2i", 0.4744, 0.635, 0.5117], ["P", "2i", 0.4813, 0.1442, 0.0066], ["P", "2i", 0.4955, 0.6538, 0.0604], ["P", "2i", 0.4956, 0.1631, 0.5364], ["P", "2i", 0.4983, 0.8901, 0.8001], ["P", "2i", 0.4938, 0.3712, 0.7486]], "relaxed_in": "r²SCAN+rVV10", "starting_structure": "a guess, made by putting other elements into another crystal's structure, and relaxing or resizing it with learned potentials"}, "ground_state": {"method": "r²SCAN+rVV10", "program": "dft", "energy_above_hull_meV_per_atom": 8, "magnetic_order": "none"}, "notes_on_the_results": {"notes": ["By Löwdin's projections in the DFT code, Au1's d orbitals hold 9.62 electrons, and dxy + dx²−y² − (dxz + dyz)/2 − dz² is −0.01, with z along the axis of Vzz; Au2's d orbitals hold 9.63 electrons, and dxy + dx²−y² − (dxz + dyz)/2 − dz² is −0.02, with z along the axis of Vzz. These counts move charge from anions to cations, so they compare only between sites with like neighbours, and to about 0.03 electron. A positive imbalance makes Vzz more positive, but uneven p orbitals, which aren't counted, often outweigh it.", "The gradient at Au1 and Au2 is less sure than the known error says. Those of linear gold(I) were 11 to 38% too small, and those of square-planar gold(III) up to 1.9 mm/s off, most of all where the measured one is near zero.", "Where the asymmetry is near 1, Vzz's sign and axis say little.", "The remaining notes are on the crystal's structure and ground state.", "At its size, the gap in r²SCAN+rVV10 is typically 20 to 40% too narrow, by our tests, and can be under half the real one."]}, "run_times": {"this_property": ["r²SCAN+rVV10 single point with electric field gradients (44 atoms, 45 k-points): 40 s on 4 vCPUs (Intel Xeon).", "r²SCAN+rVV10 single point (44 atoms, 45 k-points): 51 s on 16 vCPUs (AMD EPYC).", "Together these used 16 vCPU-minutes."]}}